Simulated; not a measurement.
{"formula": "MoPO4", "space_group": "Cmcm", "property": "band gap", "method": {"name": "HSE06, without phonons or spin–orbit coupling", "program": "dft", "known_error": "In our one test on a magnet of a 4d or 5d metal HSE06's gap was about 2 eV wider than the measured one, and in 44 magnetic insulators of 3d metals it missed by 0.7 eV on average."}, "notes": ["Whether the gap is direct is judged in the zone of the magnetic cell, which is twice as large as the crystal's primitive cell and folds its bands.", "Excitations within a partly filled d shell can absorb light far below this gap.", "An atomic sphere holds only a third to three quarters of a 4d or 5d ion's spin.", "The remaining notes are on the crystal's structure and ground state.", "The gap in r²SCAN+U may be too narrow, but a U on Mo or W can also open a gap in a crystal that is really a metal.", "r²SCAN+U can choose the wrong magnetic order, or give one to a crystal that really has none."], "caution": "Some of these results are doubtful; see the notes after them.", "structure": {"cell": {"a": 5.301, "b": 8.093, "c": 6.625}, "sites": [["Mo", "4a", 0, 0, 0], ["P", "4c", 0, 0.352, 0.25], ["O", "8f", 0, 0.2538, 0.0567], ["O", "8g", 0.2401, 0.4667, 0.25]], "relaxed_in": "r²SCAN+U (U = 2.7 eV on Mo)", "starting_structure": "a calculated one from the Alexandria database"}, "values": {"band_gap_eV": 3.63, "gap_type": "indirect", "least_direct_gap_eV": 3.68, "sizes_of_the_largest_moments_within_atomic_spheres_μB": {"Mo": 1.74}}, "ground_state": {"method": "r²SCAN+U", "program": "dft", "energy_above_hull_meV_per_atom": 0, "band_gap_eV": 3.81, "magnetic_order": "antiferromagnetic"}, "notes_on_the_results": {"notes": ["HSE06 can hold up moments and open a false gap in a compound of a 4d or 5d metal that is really a metal, as many ruthenates and molybdates are.", "The remaining notes are on the crystal's structure and ground state.", "Learned potentials relaxed some other structures of this formula and put them higher, and DFT didn't calculate them, so one may still be lower.", "The lowest calculated mixture of competing phases rests on the fitted energy of Mo, with which that metal's compounds are usually off by 0.1 eV for each of its atoms, and seldom by over 0.3. Alloys and other metal-rich compounds of Mo are left out in r²SCAN+U, and one of them might lower the mixture.", "A U works against bonds between atoms of Mo or W, and favours moments in their place. In this crystal, atoms of Mo or W have moments, and their polyhedra share edges or faces. Not all such neighbours really bond. But if these do, their moments, their couplings and the gap may be false, and a form with shorter bonds may be more stable. An oxide may also seem much more stable than it is: of 36 with such moments, the U lowered the energy above the hull in 28, and by over 100 meV per atom in 11."]}, "run_times": {"this_property": ["HSE06 single point with band energies (24 atoms, 24 k-points, bands at 6 k-points, spin-polarised): 56 s on 16 vCPUs (AMD EPYC).", "PBEsol+U single point (24 atoms, 12 k-points, spin-polarised): 8 s on 4 vCPUs (AMD EPYC).", "HSE06 single point (24 atoms, 24 k-points, spin-polarised): 2.0 min on 16 vCPUs (AMD EPYC).", "Together these used 47 vCPU-minutes."]}}